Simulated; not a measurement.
{"formula": "Tc", "space_group": "P6_3/mmc", "property": "sound speeds, the Debye temperature, and rough estimates of the thermal conductivity", "method": {"name": "Christoffel's equation for sound, starting from the crystal as relaxed in optB88-vdW", "program": "VASP 6.6.1", "run_in": "optB88-vdW", "by_quantity": ["Debye temperature, longitudinal speed of sound, transverse speed of sound: optB88-vdW, from the elastic constants"], "in_general": "The elastic constants, from strained cells in the ground state's own method, give the speeds and the Debye temperature. Cahill's model gives the conductivity of a glass, and Slack's formula a rough one for the crystal, with no scattering calculated and the anharmonicity guessed from Poisson's ratio. In our test on 51 measured crystals, with r²SCAN's elastic constants, Slack's was typically off by a factor of 2.6, either way. The ground state's own program gives the stresses. Our own scripts fit the elastic constants to them, and apply the published formulas."}, "values": {"longitudinal_sound_speed_of_a_polycrystal_in_km/s": 6.54, "shear_sound_speed_of_a_polycrystal_in_km/s": 3.48, "Debye_mean_of_the_sound_speeds_in_km/s": 3.88, "highest_sound_speed_in_any_direction_in_km/s": 6.95, "lowest_sound_speed_in_any_direction_in_km/s": 3.33, "acoustic_impedance_of_a_polycrystal_in_MRayl": 73.4, "Debye_temperature_from_the_elastic_constants_in_K": 474, "least_lattice_thermal_conductivity_at_300_K_by_Cahill's_model_in_W/(m_K)": 1.07, "lattice_thermal_conductivity_at_300_K_by_Slack's_formula_in_W/(m_K)": null}, "structure": {"cell": {"a": 2.756, "c": 4.401}, "sites": [["Tc", "2c", "1/3", "2/3", 0.25]], "relaxed_in": "optB88-vdW", "starting_structure": "a measured one from the Crystallography Open Database"}, "notes_on_the_results": {"notes": ["Sound, from the elastic constants by VASP's optB88-vdW: in a polycrystal 6.54 km/s lengthwise and 3.48 in shear, from a bulk modulus of 299 GPa, a shear modulus of 136 GPa and a density of 11.24 g/cm³. Its acoustic impedance is 73.4 MRayl.", "The three waves' speeds in km/s are 6.56, 3.39 and 3.33 along a; 6.95, 3.33 and 3.33 along c. Over all directions they range from 3.33 to 6.95.", "Debye temperature: 474 K, from a mean speed of 3.88 km/s, which is over the single crystal's directions and weights the slowest waves most.", "Cahill's model gives 1.07 W/(m K) at 300 K for the conductivity that its lattice would have as a glass, which is roughly the least that it could have.", "In optB88-vdW it is a metal, whose electrons carry and scatter heat, so Slack's estimate is left out."]}, "run_times": {"this_calculation": ["The learned potential PET-OMat, finite-difference Hessian to precondition DFT's relaxation, 4 runs (2 atoms): 1 to 10 s each on 4 vCPUs (AMD EPYC), summing to 21 s.", "VASP, optB88-vdW relaxation in a fixed cell for the elastic constants, 4 runs (2 atoms, 17,100 k-points): from 71 s (1 step) to 35 min (8 steps) on 16 vCPUs, summing to 68 min.", "Together these used 18 vCPU-hours."]}}